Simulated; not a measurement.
{"title": "Diffusion of Ga through Nb₂N, by Nb vacancies", "series": ["Ga in conducting nitrides, on a metal's site", "Guests in Nb₂N, on the Nb site"], "method": "Plane-wave PAW DFT in our DFT code, in a neutral periodic cell of the ideal crystal, of fixed size, at 0 K, with no zero-point energy or spin–orbit coupling. The learned potential PET-OMat-S 1.0 proposed starting structures, and gives none of the values. r²SCAN relaxed them with quicker settings: a 2×2×2 k-mesh, a smearing of 0.2 eV, coarser grids, larger cores for a host's late metals, and plane waves that fade out around 390 eV. r²SCAN's energies are single points at those structures, on a 6×6×6 mesh (interpolated from a coarser one) with that cutoff at 510 eV and a search for lower electronic and magnetic states, and are extrapolated from a smearing of 0.1 eV to none. PBEsol, RPBE and optB86b-vdW gave single points on the coarse mesh, with spin only where r²SCAN has moments and with those structures stretched to each one's own lattice, and take r²SCAN's correction for the mesh.", "search": "The potential found 26 forms and tried 112 paths between them. r²SCAN then made 21 relaxations, screened the saddles that could matter by single points, and made 14 climbing-image elastic bands, from bent starts. No saddle's vibrations were calculated. The search allows one vacancy, within 5.5 Å of the guest, and at most one host atom on a wrong site, so it leaves out clusters of vacancies. This is diffusion through the perfect lattice, while in a real film grain boundaries are often much faster.", "definitions": "The migration barrier is the highest saddle of the lowest path found on which the guest can travel without end, over the defect's lowest form. The pair has to travel as a whole, so the vacancy must also get round the guest, or leave it and come back. A binding energy is positive where the two attract. The activation energies are the highest saddle over the lone guest on its site, with and without the cost of making the vacancy, and hold at low temperature while few guests are paired. But where a vacancy costs less than the binding energy, most guests on these sites are paired in equilibrium, so the one with equilibrium vacancies counts from the pair, and equals the migration barrier. Clusters aren't allowed for. A guest that prefers another sort of site has to pay that difference too. A removed host atom goes to a reservoir at either of two limits. Each is where the host meets that pure element (body-centred cubic Nb; N₂ gas) or, if that comes first, where the other element's vacancies cost nothing. Each method has its own limits, which are named as in r²SCAN. These are outer bounds, which ignore antisites, the host's other compounds and any that the guest would form. A relaxation volume is by how much the defect would swell the crystal at a fixed shape (which the bulk modulus also assumes), and directions are on the conventional cell's three axes.", "known_errors": "Against measurements, the main method's activation energies with equilibrium vacancies, taken at a pure element's chemical potential or midway between the two and not at these records' narrower limits, were 51% off on average (2.25 eV, and at worst 101% too high, for Mo in MoSi₂) for 10 cases in TiC, ZrC, NbC, NiAl, MoSi₂, TiSi₂, CoSi₂ and TiN, and 9 were too high. That misses our mark for the values. The other functionals erred alike. The cell's size and the search's limits explain a part. The rest, which wasn't tested, is probably that real samples are off stoichiometry, and diffuse by clusters of defects or along boundaries. So diffusion in a real film may be many decades faster. The barrier wasn't checked apart from the other terms. In tests, a final mesh 1.6 times as dense moved 9 barriers by 0.01 eV on average (0.4% of their size, and 0.03 eV at most), and 21 vacancies' formation energies by 0.03 eV on average (1.4% of their size, and 0.13 eV at most). Cells of twice the size moved 14 barriers by 0.09 eV on average (3.0% of their size, and 0.39 eV at most), and 12 vacancies' formation energies by 0.07 eV on average (2.3% of their size, and 0.29 eV at most). VASP in our DFT code's place moved 7 barriers by 0.01 eV on average (0.3% of their size, and 0.02 eV at most), and 4 vacancies' formation energies by 0.01 eV on average (0.3% of their size, and 0.02 eV at most). The search can miss a lower path or form. Of 53 routes that a test searched again, twice as hard and with other potentials, 4 ended with a saddle or a resting form over 0.1 eV lower, and 2 with one that much higher, by up to 23% of the barrier. Binding energies are less sure in proportion. The denser mesh moved 7 of them by 0.03 eV on average (9% of their size, and 0.06 eV at most), and the larger cells moved 10 by 0.04 eV (10%, and 0.14 eV at most).", "host": {"name": "Nb₂N", "structure": "ε-Fe₂N type, a hexagonal metal with half its octahedral holes filled", "space_group": "P-31m (162)", "r²SCAN lattice constants, Å": [5.304, 5.304, 4.977], "r²SCAN bulk modulus, GPa": 270, "supercell": "108 sites, at least 11.72 Å from their images", "formation energy, eV per atom": {"r²SCAN": -1.05, "PBEsol": -1.07, "RPBE": -0.81, "optB86b-vdW": -1.05}, "r²SCAN mean Bader charges, e": {"Nb": 0.89, "N": -1.78}, "r²SCAN chemical potentials, in eV from the pure elements'": {"Nb-rich": {"Nb": 0.0, "N": -3.15}, "N-rich": {"Nb": -1.58, "N": 0.0}}}, "values": {"migration barrier, eV": {"r²SCAN": 3.2, "PBEsol": 3.17, "RPBE": 3.04, "optB86b-vdW": 3.13}, "vacancy's formation energy, eV": {"against pure Nb": {"r²SCAN": 2.93, "PBEsol": 3.18, "RPBE": 2.66, "optB86b-vdW": 3.1}, "Nb-rich": {"r²SCAN": 2.93, "PBEsol": 3.18, "RPBE": 2.66, "optB86b-vdW": 3.1}, "N-rich": {"r²SCAN": 1.35, "PBEsol": 1.58, "RPBE": 1.44, "optB86b-vdW": 1.52}}, "activation energy with equilibrium vacancies, eV": {"Nb-rich": {"r²SCAN": 5.66, "PBEsol": 5.99, "RPBE": 5.27, "optB86b-vdW": 5.8}, "N-rich": {"r²SCAN": 4.08, "PBEsol": 4.38, "RPBE": 4.05, "optB86b-vdW": 4.23}}, "binding energy of the lowest pair, eV": {"r²SCAN": 0.47, "PBEsol": 0.37, "RPBE": 0.43, "optB86b-vdW": 0.43}, "activation energy at a fixed concentration of vacancies, eV": {"r²SCAN": 2.73, "PBEsol": 2.81, "RPBE": 2.61, "optB86b-vdW": 2.71}, "r²SCAN binding energy of a pair 4.98 Å apart, partly with the quicker settings, eV": -0.02, "the path's highest hop that moves the guest": {"in which": "the guest moves 2.54 Å", "its top over the lowest pair, eV": {"r²SCAN": 0.54, "PBEsol": 0.46, "RPBE": 0.5, "optB86b-vdW": 0.48}}, "directions": "That barrier is for travel within the (0 0 1) plane or any equivalent. A vacancy that goes further than 5.5 Å from the guest wasn't tried, and might open more directions at that barrier.", "migration barrier in all three dimensions (an upper bound), eV": {"r²SCAN": 3.64, "PBEsol": 3.5, "RPBE": 3.44, "optB86b-vdW": 3.46}, "agreement": "r²SCAN, PBEsol, RPBE and optB86b-vdW put the migration barrier from 3.04 to 3.20 eV, a spread of 5% of r²SCAN's value."}, "rates": {"about": "Each is log₁₀ of a rate in s⁻¹, as ν exp(−E/kT) with that functional's energy. ν is 4 THz, the frequency in a sine-shaped well of the limiting hop's r²SCAN height, length and mass. That leaves out the entropy and the number of equivalent hops, which can add two or more decades, and an error of 0.1 eV is 0.75 decades at 400 °C.", "one pair's passages over the highest saddle": {"100 °C": {"r²SCAN": -30.7, "PBEsol": -30.2, "RPBE": -28.5, "optB86b-vdW": -29.7}, "400 °C": {"r²SCAN": -11.4, "PBEsol": -11.1, "RPBE": -10.2, "optB86b-vdW": -10.9}, "800 °C": {"r²SCAN": -2.4, "PBEsol": -2.3, "RPBE": -1.7, "optB86b-vdW": -2.1}}}, "the lowest form, in r²SCAN": {"form": "The guest lies off the sites, 1.56 Å from the nearest. Empty sites: Nb (1.6 Å from the guest), Nb (1.6 Å from the guest).", "guest's nearest atoms' distances, Å": {"N": [2.02], "Nb": [2.6, 2.6]}, "guest's Bader charge, e": -0.01, "guest's Bader volume, Å³": 17.7, "guest's moment, μB": 0.0, "relaxation volume, Å³": -1.9, "atoms around the guest (x y z from it, Å)": "N 0.00 2.02 0.00; Nb -1.83 -1.26 -1.35; Nb 1.83 -1.26 1.35; Nb -1.74 1.85 -1.18; Nb 1.75 1.85 1.18; N 0.04 -1.24 2.56; N -0.04 -1.24 -2.56; Nb -0.85 -2.67 1.24; Nb 0.86 -2.67 -1.25"}, "the highest saddle, in r²SCAN": {"on a hop in which": "an atom of Nb moves 2.96 Å", "that atom's nearest atoms' distances, Å": {"N": [1.96]}, "guest's nearest atoms' distances, Å": {"N": [2.15, 2.31, 2.7], "Nb": [2.65]}, "guest's Bader charge, e": -0.11, "guest's Bader volume, Å³": 15.7, "guest's moment, μB": 0.0, "relaxation volume, Å³": -0.9, "atoms around the guest (x y z from it, Å)": "N -0.72 1.65 1.18; N -0.69 -1.62 -1.49; Nb 2.64 -0.25 0.07; N 2.02 -0.09 -1.79; Nb -1.57 0.01 2.32; Nb -2.42 1.52 -0.13; Nb -2.41 -1.55 -0.17; Nb 1.11 -1.53 2.27; Nb 1.07 1.49 2.34; Nb 0.27 3.01 -0.18; Nb 0.27 -3.01 -0.19; Nb -1.52 -0.05 -2.66; Nb 1.08 1.51 -2.61; Nb 1.06 -1.58 -2.73"}, "path": {"about": "Energies here are r²SCAN's with the quicker settings, over form A, which is the lowest with the final ones. These hops can be repeated without end, and each round advances the guest by 2.65 Å along [1 0 0] on average.", "forms": {"A": {"energy, eV": 0.0, "form": "The guest lies off the sites, 1.56 Å from the nearest. Empty sites: Nb (1.6 Å from the guest), Nb (1.6 Å from the guest)."}, "B": {"energy, eV": 0.16, "form": "The guest is on a site of Nb, 0.12 Å from its centre. Empty site: Nb (2.9 Å from the guest)."}, "C": {"energy, eV": 0.4, "form": "The guest is on a site of Nb, 0.14 Å from its centre. Empty site: Nb (3.0 Å from the guest)."}, "D": {"energy, eV": 0.43, "form": "The guest is on a site of Nb, 0.48 Å from its centre. Empty site: Nb (2.6 Å from the guest)."}}, "hops": [{"from": "B", "to": "C", "in which": "an atom of Nb moves 2.91 Å", "top, eV": 2.94}, {"from": "C", "to": "D", "in which": "an atom of Nb moves 2.96 Å", "top, eV": 3.16}, {"from": "D", "to": "C", "in which": "the guest moves 2.54 Å", "top, eV": 0.51}, {"from": "C", "to": "B", "in which": "an atom of Nb moves 2.91 Å", "top, eV": 2.94}]}, "run_times": ["r²SCAN relaxation of the perfect supercell, in our DFT code (108 atoms): 61 s on 16 vCPUs (AMD EPYC).", "r²SCAN single points at the full cutoff, on the fine mesh with a search for lower electronic states, and on the coarse mesh, in our DFT code, 2 runs (107 to 108 atoms): 606 to 679 s each on 16 vCPUs (AMD EPYC).", "single points in PBEsol, RPBE, optB86b-vdW, in our DFT code, 2 runs (107 to 108 atoms): 134 to 146 s each on 8 vCPUs (AMD EPYC).", "relaxations of a reference crystal or molecule in each functional, in our DFT code, 8 runs (1 to 9 atoms): 7 to 87 s each on 8 vCPUs (AMD EPYC).", "a search for forms and paths with the learned potential PET-OMat-S 1.0, which only proposes structures (107 atoms): 951 s on 8 vCPUs (Intel Xeon).", "a stretch of the search for the lowest path, which is many r²SCAN relaxations and elastic bands, in our DFT code (107 atoms): 418 s on one H100.", "r²SCAN single points at the full cutoff, on the fine mesh with a search for lower electronic states, and on the coarse mesh, in our DFT code, 8 runs (107 to 108 atoms): 30 to 41 s each on one H100.", "single points in PBEsol, RPBE, optB86b-vdW, in our DFT code, 2 runs (107 to 108 atoms): 10 to 38 s each on one H100.", "a search for single sites' forms with the learned potential PET-OMat-S 1.0, which only proposes structures, 2 runs (107 to 108 atoms): 85 to 229 s each on 4 vCPUs (AMD EPYC, Intel Xeon).", "r²SCAN relaxations of one site, in our DFT code, 2 runs (107 to 108 atoms): 130 to 442 s each on 8 vCPUs (AMD EPYC, AMD EPYC 9755)."]}